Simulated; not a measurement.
{"film": "amorphous In–Ga–Zn oxide (In:Ga:Zn = 1:2:1)", "defect": "an oxygen vacancy", "method": "Plane-wave PAW DFT in VASP 6.6.1, with the potentials In_d, Ga_d_GW, Zn, O and H, at 450 eV, in a periodic amorphous cell of about 72 metal atoms, made self-consistent at the one k-point (¼, ¼, ¼). Each run begins with a rough one in PBEsol, which in a charged cell gives a BRMIX warning, as it starts from neutral atoms. Every run is a single point at a structure that r²SCAN relaxed in our DFT code, in a cell that a learned potential had quenched. A defect's structure is a minimum from a search about one site. It needn't be the lowest there, nor its charge the stable one. The cell has one defect for about 100 O, and a uniform background cancels any charge. Its O are matched to the perfect film's by the least movement, which also names any vacant site, and a distance from the defect is from the nearest of that site and its H. The O K edge is the absorption of X-rays by one O's 1s electron, in the dipole approximation, as the mean of three polarisations. The cell is made self-consistent, without spin, with a whole 1s electron or half of one taken from that O and from the cell, in the meta-GGA r²SCAN or LAK. With that density held, the empty levels are found at four special k-points. A line's energy is its level, plus the cost in total energy of the whole hole in the same functional, plus one constant for each method, which puts crystalline ZnO's highest peak at 537.6 eV, the median of seven published spectra, which span 1.1 eV. Lines are Gaussians, 1 eV wide at half height, and there are no vibrations or excitations of a second electron. Everything is for 528 to 548 eV. The edge is where the cross-section first reaches 0.25 Mb, the mean energy is weighted by it, and a peak is a maximum that stands out by 3% of the highest. An initial-state shift is the depth of r²SCAN's 1s level with no hole, less the mean in the perfect cell. For that, the levels of the half of the atoms that lie furthest from the defect are aligned with the perfect cell's. The O is the hydroxyl's, or at a vacancy the one within 4 Å whose level the vacancy changes most, up or down. It's compared with the O at the same site of the perfect film. A film's spectrum would be the mean over all its O. The initial-state shifts aren't corrected for the charged defect's periodic images or background. In, Ga and Zn count as bonded to O within 2.65, 2.35 and 2.5 Å, and to H within 2.45, 2.2 and 2.25, and H to O within 1.3.", "film's_making": "The film is modelled by 8 cubic, periodic and stoichiometric cells of 171 atoms, with no surface and no hydrogen of their own. A learned potential cooled each from a melt, at 10 K/ps from 1,900 to 700 K, at no pressure. r²SCAN relaxed the cells to zero pressure, though a cube keeps a shear stress of about 1 GPa, and aged them: it put a vacancy (neutral, and +2) or a proton at each O, or a hydride beside each metal atom, relaxed, undid that and relaxed again, and kept any form that was over 0.04 eV lower with no O–O or metal–metal bond. A wider search can still find lower ones. A sputtered or ALD film isn't made so, and its structure may differ.", "known_errors": "At three sites in r²SCAN with a whole hole, a 3×3×3 mesh in place of the four k-points changed the cross-section by 1% on average, and moved the edge and peaks by at most 0.1 eV, though a faint peak can come or go. No larger cell was tried, and no second code has repeated a spectrum.", "lab_check": "Six measured peaks of crystalline β-Ga₂O₃, In₂O₃ and Mg(OH)₂ were compared with our nearest ones. On the scale that we had fixed beforehand, from the highest peaks of ZnO and MgO, r²SCAN's with a whole hole were 1.0 eV off on average, or 30% of the peaks' spacing, which misses our bar of 15%. That matched different peaks of MgO, so after seeing the spectra we set the scale here on ZnO alone. On it the miss is 0.5 eV (15%) with a whole hole in either functional, which is no fresh test. Half a hole does as well on the oxides, but gives no separate first peak in the hydroxide. The heights weren't checked, and we found no measured spectrum of a film like these or of a defect.", "series": "O K edges: oxygen vacancies in amorphous In–Ga–Zn oxide (In:Ga:Zn = 1:2:1)", "cell": {"name": "cell 5, site 151", "atoms_with_no_defect": "In18 Ga36 Zn18 O99", "side_Å": 13.03, "film's_density_g/cm³": 5.66}, "charge": "+2", "metals_about_the_vacant_site_in_the_perfect_film": "Ga2Zn2", "atoms_within_4_Å_of_the_defect_or_described_below,_by_their_numbers_in_this_cell,_xyz_in_Å": "the vacant site: 0.00 0.00 0.00; Ga 29: -2.04 -0.29 0.40; O 123: -1.48 1.38 0.77; Zn 66: 0.26 -0.17 -2.19; O 73: 1.33 -1.73 -0.98; O 75: -1.32 -2.00 0.28; Zn 69: 0.35 2.06 1.30; Ga 44: 0.47 -2.47 0.46; O 139: 2.01 1.09 1.59; O 120: 0.77 -1.82 2.13; O 104: 2.03 0.44 -2.38; O 153: -1.07 -1.33 -2.73; O 74: -3.08 -0.18 -1.07; Ga 38: 3.09 -0.61 -1.21; O 99: -0.81 1.53 -2.92; O 78: 0.40 3.47 -0.07; In 17: 2.46 -0.68 2.57; O 92: -3.02 -0.58 1.97; Zn 71: -0.23 3.14 -1.96; Zn 58: -2.65 1.34 -2.25; O 136: 3.66 -1.22 0.54; Zn 54: -1.97 1.09 3.19; O 146: -0.54 2.51 3.00; In 2: -2.77 -2.15 -1.87", "O": "atom 123", "is": "the most changed O within 4 Å", "neighbours_(and_how_many_O_each_metal_has)": "Ga at 1.80 Å (4 O), Ga at 1.97 Å (5 O), Zn at 2.03 Å (4 O), Zn at 2.49 Å (5 O)", "from_the_defect_Å": 2.17, "in_the_perfect_film": "Ga at 1.84 Å (5 O), Ga at 1.86 Å (5 O), Zn at 2.08 Å (5 O), Zn at 2.09 Å (4 O)", "moved_from_there_Å": 0.42, "initial-state_shift_in_r²SCAN_eV": 0.54, "of_which_the_change_from_the_perfect_film_eV": 0.87, "absorption_in_the_perfect_film": {"cross-section_in_Mb_at_every_0.5_eV_from_528_eV": {"r²SCAN, whole hole": "0.00 0.00 0.00 0.00 0.00 0.00 0.01 0.05 0.12 0.24 0.40 0.52 0.58 0.72 0.90 0.87 0.68 0.62 0.68 0.74 0.79 0.85 0.93 1.03 0.99 0.90 0.84 0.74 0.66 0.63 0.62 0.56 0.47 0.42 0.38 0.33 0.29 0.26 0.27 0.28 0.29", "r²SCAN, half a hole": "0.00 0.00 0.00 0.00 0.00 0.01 0.04 0.08 0.15 0.27 0.41 0.48 0.50 0.63 0.80 0.79 0.64 0.62 0.68 0.79 0.87 0.88 0.98 1.07 1.06 1.11 1.14 1.03 0.90 0.86 0.81 0.72 0.67 0.61 0.53 0.43 0.36 0.34 0.34 0.36 0.35", "LAK, whole hole": "0.00 0.00 0.00 0.00 0.00 0.00 0.02 0.07 0.14 0.27 0.40 0.48 0.54 0.69 0.85 0.80 0.64 0.61 0.68 0.74 0.78 0.81 0.88 0.99 0.96 0.87 0.81 0.72 0.63 0.59 0.59 0.55 0.47 0.41 0.38 0.33 0.28 0.26 0.26 0.27 0.28"}, "peaks_in_eV_(and_Mb)": {"r²SCAN, whole hole": "535.2 (0.92), 539.6 (1.03)", "r²SCAN, half a hole": "535.2 (0.83), 540.8 (1.15)", "LAK, whole hole": "535.1 (0.86), 539.6 (0.99)"}, "edge_eV": {"r²SCAN, whole hole": 532.55, "r²SCAN, half a hole": 532.43, "LAK, whole hole": 532.44}, "mean_energy_eV": {"r²SCAN, whole hole": 539.32, "r²SCAN, half a hole": 539.81, "LAK, whole hole": 539.32}}, "absorption_with_the_defect": {"cross-section_in_Mb_at_every_0.5_eV_from_528_eV": {"r²SCAN, whole hole": "0.00 0.00 0.00 0.00 0.00 0.01 0.06 0.16 0.25 0.37 0.56 0.72 0.81 1.00 1.07 0.92 0.79 0.75 0.70 0.64 0.68 0.76 0.82 0.81 0.76 0.65 0.56 0.47 0.38 0.34 0.36 0.39 0.43 0.40 0.36 0.33 0.33 0.34 0.36 0.35 0.35", "r²SCAN, half a hole": "0.00 0.00 0.00 0.00 0.00 0.02 0.07 0.15 0.26 0.42 0.57 0.62 0.67 0.81 1.00 1.04 0.97 0.92 0.84 0.79 0.84 0.91 0.95 0.98 0.94 0.88 0.79 0.62 0.49 0.46 0.47 0.51 0.51 0.47 0.43 0.41 0.41 0.41 0.40 0.40 0.43", "LAK, whole hole": "0.00 0.00 0.00 0.00 0.00 0.02 0.10 0.21 0.26 0.38 0.57 0.69 0.77 0.95 1.00 0.87 0.75 0.71 0.66 0.62 0.66 0.74 0.78 0.77 0.73 0.64 0.56 0.48 0.38 0.34 0.34 0.37 0.41 0.40 0.35 0.33 0.33 0.34 0.35 0.35 0.35"}, "peaks_in_eV_(and_Mb)": {"r²SCAN, whole hole": "534.9 (1.08), 539.1 (0.82), 544.0 (0.43)", "r²SCAN, half a hole": "535.3 (1.05), 539.5 (0.98), 543.7 (0.52)", "LAK, whole hole": "534.8 (1.01), 539.1 (0.79), 544.1 (0.41)"}, "edge_eV": {"r²SCAN, whole hole": 532.01, "r²SCAN, half a hole": 531.96, "LAK, whole hole": 531.88}, "mean_energy_eV": {"r²SCAN, whole hole": 538.69, "r²SCAN, half a hole": 539.04, "LAK, whole hole": 538.67}}, "change_from_the_perfect_film_eV": {"edge": {"r²SCAN, whole hole": -0.54, "r²SCAN, half a hole": -0.47, "LAK, whole hole": -0.55}, "mean energy": {"r²SCAN, whole hole": -0.63, "r²SCAN, half a hole": -0.78, "LAK, whole hole": -0.65}}, "run_times": ["r²SCAN ground state, with core levels and field gradients, in VASP, 2 runs (170 to 171 atoms): 551 to 741 s each on 16 vCPUs (AMD EPYC).", "r²SCAN single point with a core hole, and its absorption at that density, in VASP, 2 runs (170 to 171 atoms): 2,737 to 3,389 s each on 16 vCPUs (AMD EPYC).", "r²SCAN single point with half a core hole, and its absorption at that density, in VASP, 2 runs (170 to 171 atoms): 1,642 to 2,369 s each on 16 vCPUs (AMD EPYC, Intel Xeon).", "LAK single point with a core hole, and its absorption at that density, in VASP, 2 runs (170 to 171 atoms): 2,700 to 2,736 s each on 16 vCPUs (AMD EPYC).", "LAK ground state, with core levels and field gradients, in VASP, 2 runs (170 to 171 atoms): 712 to 1,132 s each on 16 vCPUs (AMD EPYC, Intel Xeon)."]}